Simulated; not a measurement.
{"formula": "LiTbSe2", "space_group": "R-3m", "property": "infrared spectrum", "method": {"name": "r²SCAN, from the harmonic vibrations at Γ and the Born charges", "program": "our DFT code", "known_error": "In our tests of r²SCAN on 200 measured infrared and Raman lines of 41 crystals, half of the frequencies were within 1.6% and nine in ten within 7%, soft ones worst, but no intensity was compared with a measurement; none of those tests used our PAW files with 4f in the core."}, "notes": ["By symmetry, the optical modes are A1g + Eg, seen in Raman spectra alone; and 2A2u + 2Eu, seen in infrared spectra alone.", "Only a few kinds of bond are examined in naming a mode's motion, so it may also stretch others.", "The lines are at their harmonic, transverse frequencies. Stability away from Γ wasn't calculated. Intensities are areas, averaged over directions and for a mole of the formula as it's written. A relative one has the largest as 100, and is null where symmetry forbids the line. Brackets give the direction of the field that is absorbed. Only the main shares of the kinetic energy are given.", "The remaining notes are on the crystal's structure and ground state.", "Tb is calculated as trivalent, with its 4f electrons held in the core, so their moment and levels are left out. Its PAW file is pslibrary's, regenerated with an added f projector that was set by agreement with VASP.", "The gap in r²SCAN is typically 20 to 30% too narrow, by our tests."], "caution": "The crystal's structure or ground state is in some doubt; see the notes after the results.", "structure": {"cell": {"a": 4.074, "c": 19.484}, "sites": [["Li", "3a", 0, 0, 0], ["Tb", "3b", 0, 0, 0.5], ["Se", "6c", 0, 0, 0.2507]], "relaxed_in": "r²SCAN", "starting_structure": "a calculated one from the Materials Project"}, "values": {"infrared_active_lines": 4, "strongest_line_cm-1": 148, "its_intensity_km_per_mol": 880, "total_intensity_km_per_mol": 1615, "highest_polar_longitudinal_frequency_cm-1": 311, "lines": [{"frequency_cm-1": 117, "symmetry": "Eu (⊥ c)", "relative_intensity": 20, "raman_active": false, "kinetic_energy": "Tb 47%, Se 36%, Li 17%", "motion": "stretches Tb–Se"}, {"frequency_cm-1": 131, "symmetry": "Eg", "relative_intensity": null, "raman_active": true, "kinetic_energy": "Se 100%"}, {"frequency_cm-1": 143, "symmetry": "A2u (∥ c)", "relative_intensity": 44, "raman_active": false, "kinetic_energy": "Se 45%, Tb 33%, Li 22%", "motion": "stretches Tb–Se"}, {"frequency_cm-1": 148, "symmetry": "Eu (⊥ c)", "relative_intensity": 100, "raman_active": false, "kinetic_energy": "Li 81%, Se 15%"}, {"frequency_cm-1": 170, "symmetry": "A1g", "relative_intensity": null, "raman_active": true, "kinetic_energy": "Se 100%"}, {"frequency_cm-1": 248, "symmetry": "A2u (∥ c)", "relative_intensity": 20, "raman_active": false, "kinetic_energy": "Li 76%, Tb 18%"}]}, "ground_state": {"method": "r²SCAN", "program": "our DFT code", "energy_above_hull_meV_per_atom": 0, "magnetic_order_without_4f_moments": "none"}, "notes_on_the_results": {"notes": ["The Born charges, as means over directions and each element's atoms, are 1.42 for Li, 3.63 for Tb and −2.53 for Se. A line's dipole needn't follow from the mean Born charges, since their principal values run from 2.32 to 4.28 for Tb.", "The remaining notes are on the crystal's structure and ground state.", "Learned potentials relaxed some other structures of this formula and put them higher, and DFT didn't calculate them, so one may still be lower."]}, "run_times": {"this_property": ["Our DFT code, r²SCAN DFPT Γ-point phonons, permittivity and Born charges with their ground state (4 atoms, 108 k-points, 864-point k-mesh for the field's response in a reduced basis, 1,176-point k-mesh for the sum of the electric susceptibility): 3.1 min on 4 vCPUs (Intel Xeon 6975P-C).", "Our DFT code, r²SCAN DFPT Γ-point phonons with their ground state (4 atoms, 392 k-points): 1.7 min on 4 vCPUs (Intel Xeon 6975P-C).", "Together these used 19 vCPU-minutes."]}}